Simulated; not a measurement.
{"formula": "LaRh3B2", "space_group": "P6/mmm", "property": "plasma frequency and Fermi velocity", "method": {"name": "r²SCAN", "program": "The DFT code and BoltzTraP2 26.3.1", "known_error": "In our tests on 28 metals, its plasma frequencies missed the measured ones by 13% in the median and were mostly too high, most of all in the magnets Fe and FeSn, at 1.7 and 2.6 times the measured."}, "notes": ["BoltzTraP2 interpolated the bands from 209 irreducible k-points. The sums over the Fermi surface are at 300 K, without spin–orbit coupling. The plasma frequency is Drude's, unscreened. All electrons are taken to have one mean free path λ, which isn't calculated. Correlations that make electrons heavier are left out."], "values": {"plasma_frequency_eV": 4.98, "rms_fermi_velocity_1e5_m_per_s": 5.06, "resistivity_times_mean_free_path_1e-16_ohm_m2": 10.9, "lowest_plasma_frequency_eV": 3.39, "highest_plasma_frequency_eV": 7.16, "resistivity_times_mean_free_path_along_best_axis_1e-16_ohm_m2": 5.53, "resistivity_times_mean_free_path_along_worst_axis_1e-16_ohm_m2": 21.2}, "structure": {"cell": {"a": 5.496, "c": 3.128}, "sites": [["La", "1a", 0, 0, 0], ["Rh", "3g", 0.5, 0, 0.5], ["B", "2c", "1/3", "2/3", 0]], "relaxed_in": "r²SCAN", "starting_structure": "a measured one from the Crystallography Open Database"}, "ground_state": {"method": "r²SCAN", "program": "dft", "energy_above_hull_meV_per_atom": 20, "magnetic_order": "none"}, "notes_on_the_results": {"notes": ["The plasma frequency is 3.39 eV in the ab plane and 7.16 along c, with a root mean square of 4.98.", "The resistivity times λ is 21.2 × 10⁻¹⁶ Ω m² in the ab plane and 5.53 along c, with a harmonic mean of 10.9."]}, "run_times": {"this_property": ["r²SCAN single point with band energies, 3 runs (6 atoms, 637 k-points): from 10 s (bands at 96 k-points) to 13 s (bands at 320 k-points) on 4 vCPUs (AMD EPYC), summing to 36 s.", "BoltzTraP2, band interpolation and Boltzmann transport, 2 runs (6 atoms, 6 bands): 6 s (96 irreducible k-points) and 7 s (209 irreducible k-points) on 4 vCPUs (AMD EPYC).", "Together these used 3.3 vCPU-minutes."]}}